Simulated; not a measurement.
{"formula": "RbAuBr3", "space_group": "C2/m", "property": "infrared spectrum", "method": {"name": "r²SCAN+rVV10, from the harmonic vibrations at Γ and the Born charges, with the response to a field in r²SCAN", "program": "dft", "known_error": "In our tests of r²SCAN on 200 measured infrared and Raman lines of 41 crystals, half of the frequencies were within 1.6% and nine in ten within 7%, soft ones worst, but no intensity was compared with a measurement."}, "notes": ["By symmetry, the optical modes are 7Ag + 5Bg, seen in Raman spectra alone; and 6Au + 9Bu, seen in infrared spectra alone.", "Only a few kinds of bond are examined in naming a mode's motion, so it may also stretch others.", "The lines are at their harmonic, transverse frequencies. Stability away from Γ wasn't calculated. Intensities are areas, averaged over directions and for a mole of the formula as it's written. A relative one has the largest as 100, and is null where symmetry forbids the line. Brackets give the direction of the field that is absorbed. Only the main shares of the kinetic energy are given.", "The values leave out spin–orbit coupling."], "caution": "Some of these results are doubtful; see the notes after them.", "values": {"infrared_active_lines": 15, "strongest_line_cm-1": 237, "its_intensity_km_per_mol": 32.6, "total_intensity_km_per_mol": 237, "highest_polar_longitudinal_frequency_cm-1": 243, "lines": [{"frequency_cm-1": 32, "symmetry": "Bg", "relative_intensity": null, "raman_active": true, "kinetic_energy": "Br 98%"}, {"frequency_cm-1": 38, "symmetry": "Bg", "relative_intensity": null, "raman_active": true, "kinetic_energy": "Br 87%"}, {"frequency_cm-1": 42, "symmetry": "Bg", "relative_intensity": null, "raman_active": true, "kinetic_energy": "Rb 53%, Br 47%"}, {"frequency_cm-1": 45, "symmetry": "Ag", "relative_intensity": null, "raman_active": true, "kinetic_energy": "Br 64%, Rb 36%"}, {"frequency_cm-1": 45, "symmetry": "Au (∥ b)", "relative_intensity": 97, "raman_active": false, "kinetic_energy": "Rb 54%, Au 34%"}, {"frequency_cm-1": 46, "symmetry": "Bu (⊥ b)", "relative_intensity": 47, "raman_active": false, "kinetic_energy": "Rb 66%, Au 20%"}, {"frequency_cm-1": 49, "symmetry": "Ag", "relative_intensity": null, "raman_active": true, "kinetic_energy": "Rb 64%, Br 36%"}, {"frequency_cm-1": 52, "symmetry": "Ag", "relative_intensity": null, "raman_active": true, "kinetic_energy": "Rb 60%, Br 40%"}, {"frequency_cm-1": 54, "symmetry": "Au (∥ b)", "relative_intensity": 0, "raman_active": false, "kinetic_energy": "Br 50%, Au 28%, Rb 22%"}, {"frequency_cm-1": 57, "symmetry": "Bu (⊥ b)", "relative_intensity": 53, "raman_active": false, "kinetic_energy": "Rb 65%, Au 29%"}, {"frequency_cm-1": 59, "symmetry": "Bu (⊥ b)", "relative_intensity": 76, "raman_active": false, "kinetic_energy": "Au 53%, Br 42%"}, {"frequency_cm-1": 63, "symmetry": "Au (∥ b)", "relative_intensity": 36, "raman_active": false, "kinetic_energy": "Br 98%"}, {"frequency_cm-1": 65, "symmetry": "Bu (⊥ b)", "relative_intensity": 10, "raman_active": false, "kinetic_energy": "Au 54%, Br 34%"}, {"frequency_cm-1": 67, "symmetry": "Bg", "relative_intensity": null, "raman_active": true, "kinetic_energy": "Br 68%, Rb 32%"}, {"frequency_cm-1": 75, "symmetry": "Au (∥ b)", "relative_intensity": 19, "raman_active": false, "kinetic_energy": "Br 58%, Au 37%"}, {"frequency_cm-1": 82, "symmetry": "Ag", "relative_intensity": null, "raman_active": true, "kinetic_energy": "Br 64%, Rb 36%"}, {"frequency_cm-1": 89, "symmetry": "Bu (⊥ b)", "relative_intensity": 87, "raman_active": false, "kinetic_energy": "Br 69%, Au 19%"}, {"frequency_cm-1": 91, "symmetry": "Bu (⊥ b)", "relative_intensity": 42, "raman_active": false, "kinetic_energy": "Br 49%, Au 47%"}, {"frequency_cm-1": 104, "symmetry": "Ag", "relative_intensity": null, "raman_active": true, "kinetic_energy": "Br 95%"}, {"frequency_cm-1": 106, "symmetry": "Au (∥ b)", "relative_intensity": 16, "raman_active": false, "kinetic_energy": "Br 78%, Au 21%"}, {"frequency_cm-1": 114, "symmetry": "Bu (⊥ b)", "relative_intensity": 8, "raman_active": false, "kinetic_energy": "Br 75%, Au 22%"}, {"frequency_cm-1": 147, "symmetry": "Bg", "relative_intensity": null, "raman_active": true, "kinetic_energy": "Br 100%", "motion": "stretches Au–Br"}, {"frequency_cm-1": 170, "symmetry": "Ag", "relative_intensity": null, "raman_active": true, "kinetic_energy": "Br 100%", "motion": "stretches Au–Br"}, {"frequency_cm-1": 202, "symmetry": "Ag", "relative_intensity": null, "raman_active": true, "kinetic_energy": "Br 100%", "motion": "stretches Au–Br"}, {"frequency_cm-1": 226, "symmetry": "Au (∥ b)", "relative_intensity": 76, "raman_active": false, "kinetic_energy": "Br 58%, Au 42%", "motion": "stretches Au–Br"}, {"frequency_cm-1": 229, "symmetry": "Bu (⊥ b)", "relative_intensity": 60, "raman_active": false, "kinetic_energy": "Br 60%, Au 40%", "motion": "stretches Au–Br"}, {"frequency_cm-1": 237, "symmetry": "Bu (⊥ b)", "relative_intensity": 100, "raman_active": false, "kinetic_energy": "Br 60%, Au 40%", "motion": "stretches Au–Br"}]}, "structure": {"cell": {"a": 12.755, "b": 7.342, "c": 8.022, "beta": 120.34}, "sites": [["Rb", "4i", 0.2346, 0, 0.7326], ["Au", "2a", 0, 0, 0], ["Au", "2d", 0, 0.5, 0.5], ["Br", "4i", 0.221, 0, 0.1534], ["Br", "8j", 0.0308, 0.2618, 0.3083]], "relaxed_in": "r²SCAN+rVV10", "starting_structure": "a calculated one from the Materials Project"}, "ground_state": {"method": "r²SCAN+rVV10", "program": "dft", "energy_above_hull_meV_per_atom": 0, "magnetic_order": "none"}, "notes_on_the_results": {"notes": ["The second strongest line, at 45 cm⁻¹, is 97% as strong as the strongest, so a small error could make them change places.", "The Born charges, as means over directions and each element's atoms, are 1.28 for Rb, 0.64 for Au and −0.64 for Br. A line's dipole needn't follow from the mean Born charges, since their principal values run from −2.40 to 2.71 for Au and from −1.51 to 0.27 for Br.", "The remaining notes are on the crystal's structure and ground state.", "In r²SCAN+rVV10, a gap as narrow as this crystal's is often half the real one, or less."]}, "run_times": {"this_property": ["r²SCAN+rVV10 finite-difference Γ-point phonons with their ground state (10 atoms, 120 k-points): 2.3 min on 16 vCPUs (Intel Xeon).", "r²SCAN DFPT permittivity and Born charges with their ground state (10 atoms, 120 k-points, 972-point k-mesh for the density and further k-points of its own for the field's response): 6.1 min on 16 vCPUs (Intel Xeon).", "Together these used 2.2 vCPU-hours."]}}